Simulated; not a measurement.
{"formula": "La2Mn2Se5", "space_group": "Ima2", "property": "altermagnetism and spin splitting", "method": {"name": "r²SCAN+rVV10", "program": "dft", "known_error": "Its classing of a given order agreed with a second analysis for all 137 antiferromagnets in our tests, so it is as sure as the calculated order and structure."}, "notes": ["The remaining notes are on the crystal's structure and ground state.", "Without a U, the gap in r²SCAN+rVV10 of a compound with moments on an open d shell can be several times too narrow.", "r²SCAN+rVV10 can choose the wrong magnetic order, or give one to a crystal that really has none."], "values": {"is_altermagnet": false, "largest_spin_moment_within_a_sphere_μB": 4.2, "best_other_order_less_best_altermagnet_meV_per_magnetic_atom": -12}, "structure": {"cell": {"a": 18.657, "b": 7.416, "c": 6.878}, "sites": [["La", "8c", 0.1029, 0.0456, 0], ["Mn", "4a", 0, 0, 0.4734], ["Mn", "4b", 0.25, 0.5871, 0.0491], ["Se", "4b", 0.25, 0.5935, 0.4186], ["Se", "8c", 0.0221, 0.7349, 0.2387], ["Se", "8c", 0.1438, 0.0811, 0.4278]], "relaxed_in": "r²SCAN+rVV10", "starting_structure": "a calculated one from the Alexandria database"}, "ground_state": {"method": "r²SCAN+rVV10", "program": "dft", "energy_above_hull_meV_per_atom": 102, "magnetic_order": "antiferromagnetic"}, "notes_on_the_results": {"notes": ["In the calculated order, spins are opposed in all of the Mn2–Mn2 pairs at 4.20 Å and in all of the Mn1–Mn2 pairs at 4.74 Å. An element's sites are numbered as they come in the structure. The real crystal's pattern can be another.", "It isn't an altermagnet, since a translation takes one spin's atoms to the other's, which makes the two spins' bands the same at every k-point. Of the orders that were searched, the best altermagnet lies 12 meV per Mn higher. That compares the best order of each sort on the structure and k-points of the search's rougher runs, and so leaves out what each gains by relaxing."]}}